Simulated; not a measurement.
{"formula": "ZrRh3B", "space_group": "Pm-3m", "property": "surface energy and work function", "of": {"face": "(1 1 1)", "termination": "half a plane of B, with ZrRh3 at 1.19 Å beneath it as cut"}, "method": {"name": "r²SCAN on a slab", "program": "dft", "known_error": "In our r²SCAN tests, work functions were 0.2 eV too low on average and up to 0.7 (37 faces of 16 crystals), and five elements' mean surface energies within 21% of measurement; compounds' are untested."}, "notes": ["The surface stress is rough: in our test on one face of a metal, it went from 0.8 to 1.9 N/m with the mesh and the thickness.", "The cut leaves half of one plane on each side, and a face that ends in a whole plane can have very different values.", "The cut breaks 20.5 Rh–Rh (2.91 Å), 20.5 Zr–Rh (2.91 Å) and 10.3 Rh–B (2.06 Å) bonds per nm², for the two new faces together.", "The slab is bare and stoichiometric. A learned potential (PET-OMat) chose its cut and starting positions, from which r²SCAN relaxed it. A reconstruction may have been missed, and no other thickness was tried."], "structure": {"cell": {"a": 4.11}, "sites": [["Zr", "1a", 0, 0, 0], ["Rh", "3c", 0, 0.5, 0.5], ["B", "1b", 0.5, 0.5, 0.5]], "relaxed_in": "r²SCAN", "starting_structure": "a calculated one from the Materials Project", "slab": {"atoms": 60, "thickness_A": 14.2, "surface_cell": {"a": 5.81, "b": 10.07, "gamma": 90.0}}}, "values": {"surface_energy_J_per_m2": 2.19, "work_function_eV": 4.96, "tensile_surface_stress_averaged_over_directions_N_per_m": 2.1, "outer_atoms_move_out_from_slab_middle_A": {"B": -0.07}}, "ground_state": {"method": "r²SCAN", "program": "dft", "energy_above_hull_meV_per_atom": 36, "magnetic_order": "none"}, "notes_on_the_results": {"notes": ["Another cut of this face gives 2.28 J/m², as the mean of its two sides."]}, "run_times": {"this_property": ["The learned potential PET-OMat, first guess at the structure, which DFT may not use (5 atoms): 10 s on 4 vCPUs (AMD EPYC).", "The learned potential PET-OMat, screening and relaxations of candidate slabs, 3 runs (at most 112 atoms): from 40 s (1 face) to 2.2 min (7 faces) on 16 vCPUs (AMD EPYC), summing to 4.0 min.", "r²SCAN relaxation in a fixed cell, 2 runs (cell with vacuum): 33 s (20 atoms, 81 k-points, 6 steps) and 2.9 min (40 atoms, 45 k-points, 5 steps) on 4 vCPUs.", "r²SCAN relaxation in a fixed cell, 2 runs (cell with vacuum, 7 steps): 79 s (50 atoms, 35 k-points) and 83 s (60 atoms, 28 k-points) on 16 vCPUs.", "r²SCAN single point, 4 runs: from 20 s (20 atoms, 196 k-points, cell with vacuum) to 1.7 min (60 atoms, 60 k-points, cell with vacuum) on 16 vCPUs (AMD EPYC), summing to 3.9 min.", "r²SCAN single point, 3 runs: from 10 s (5 atoms, 3,136 k-points) to 1.7 min (10 atoms, 1,610 k-points) on 4 vCPUs, summing to 2.4 min.", "r²SCAN single point (50 atoms, 70 k-points, cell with vacuum): 4 s on one H100 GPU.", "r²SCAN relaxation in a fixed cell, 2 runs (cell with vacuum): 27 s (30 atoms, 49 k-points, 5 steps) and 44 s (25 atoms, 63 k-points, 6 steps) on 16 vCPUs (AMD EPYC).", "r²SCAN single point, 2 runs (cell with vacuum): 28 s (30 atoms, 100 k-points) and 50 s (25 atoms, 140 k-points) on 16 vCPUs (AMD EPYC).", "r²SCAN single point, 2 runs (5 atoms): 28 s (2,800 k-points) and 34 s (3,220 k-points) on 4 vCPUs (AMD EPYC).", "Together these used 4.0 vCPU-hours and 4 s of an H100.", "These runs were for 6 cuts of its faces together."]}}